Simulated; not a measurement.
{"formula": "Nd5Ru19P12", "space_group": "P-62m", "property": "electric field gradients and quadrupole couplings", "method": {"name": "r²SCAN", "program": "our DFT code", "known_error": "In our tests on 74 crystals, 83 quadrupole couplings of various elements lay typically 10% from the measured ones, and within 25% four times in five, though small ones can be far off."}, "notes": ["The gradients are for atoms at rest. Vzz is the tensor's principal value of largest size. A coupling is the size of eQVzz/h, for the isotope's tabulated quadrupole moment Q (Stone, IAEA, INDC(NDS)-0833, 2021). A site's number counts its element's sites in the structure's order.", "In our tests on five metals of lanthanides with 4f in the core, each relaxed in both codes, our DFT code's and VASP's gradients at atoms other than the lanthanide and Pt differed by up to a quarter, and small ones and their asymmetries by more.", "Any hyperfine field from the 4f moments of Nd is left out.", "The remaining notes are on the crystal's structure and ground state.", "Nd is calculated as trivalent, with its 4f electrons held in the core, so their moment and levels are left out. Its PAW file is pslibrary's, regenerated with an added f projector that was set by agreement with VASP."], "caution": "Some of these results are doubtful; see the notes after them.", "structure": {"cell": {"a": 12.551, "c": 4.002}, "sites": [["Nd", "2c", "1/3", "2/3", 0], ["Nd", "3g", 0.1842, 0, 0.5], ["Ru", "1a", 0, 0, 0], ["Ru", "3f", 0.5551, 0, 0], ["Ru", "3g", 0.7151, 0, 0.5], ["Ru", "6j", 0.1847, 0.8062, 0], ["Ru", "6k", 0.1241, 0.4918, 0.5], ["P", "3f", 0.3756, 0, 0], ["P", "3f", 0.8122, 0, 0], ["P", "6k", 0.1713, 0.6957, 0.5]], "relaxed_in": "r²SCAN", "starting_structure": "a calculated one from the Materials Project"}, "values": {"sites": {"Nd1": {"Vzz_1e21_V_per_m2": null}, "Nd2": {"Vzz_1e21_V_per_m2": null}, "Ru1": {"Vzz_1e21_V_per_m2": 15.4, "asymmetry": 0.0, "Vzz_axis": "along c", "isotope": "101Ru", "quadrupole_coupling_size_MHz": 172, "highest_NQR_line_MHz": 51.5}, "Ru2": {"Vzz_1e21_V_per_m2": -9.07, "asymmetry": 0.64, "Vzz_axis": "at right angles to c (towards a neighbouring P)", "isotope": "101Ru", "quadrupole_coupling_size_MHz": 101, "highest_NQR_line_MHz": 28.3}, "Ru3": {"Vzz_1e21_V_per_m2": 3.84, "asymmetry": 0.37, "Vzz_axis": "at right angles to c", "isotope": "101Ru", "quadrupole_coupling_size_MHz": 42.7, "highest_NQR_line_MHz": 12.5}, "Ru4": {"Vzz_1e21_V_per_m2": 5.0, "asymmetry": 0.1, "Vzz_axis": "at right angles to c", "isotope": "101Ru", "quadrupole_coupling_size_MHz": 55.7, "highest_NQR_line_MHz": 16.7}, "Ru5": {"Vzz_1e21_V_per_m2": 2.92, "asymmetry": 0.53, "Vzz_axis": "at right angles to c", "isotope": "101Ru", "quadrupole_coupling_size_MHz": 32.5, "highest_NQR_line_MHz": 9.28}, "P1": {"Vzz_1e21_V_per_m2": 3.07, "asymmetry": 0.87}, "P2": {"Vzz_1e21_V_per_m2": -1.5, "asymmetry": 0.66}, "P3": {"Vzz_1e21_V_per_m2": 2.55, "asymmetry": 0.96}}}, "ground_state": {"method": "r²SCAN", "program": "our DFT code", "energy_above_hull_meV_per_atom": 0, "magnetic_order_without_4f_moments": "none"}, "notes_on_the_results": {"notes": ["In 10²¹ V/m², Vzz comes out as +0.39 (asymmetry 0.00) at Nd1 and −4.23 (asymmetry 0.95) at Nd2. That isn't given as a value, since the 4f electrons are frozen as a round shell, which leaves out their own gradient.", "By Löwdin's projections, Ru1's d orbitals hold 7.63 electrons, and dxy + dx²−y² − (dxz + dyz)/2 − dz² is −0.24, with z along the axis of Vzz; Ru2's d orbitals hold 7.39 electrons, and dxy + dx²−y² − (dxz + dyz)/2 − dz² is 0.00, with z along the axis of Vzz; Ru4's d orbitals hold 7.48 electrons, and dxy + dx²−y² − (dxz + dyz)/2 − dz² is −0.14, with z along the axis of Vzz. These counts move charge from anions to cations, so they compare only between sites with like neighbours, and to about 0.03 electron. A positive imbalance makes Vzz more positive, but uneven p orbitals, which aren't counted, often outweigh it.", "At P1, P2 and P3, a coarser mesh of k-points may change the gradient by up to a quarter, or by 0.04 × 10²¹ V/m² where it is small.", "Where the asymmetry is near 1, Vzz's sign and axis say little."]}, "run_times": {"this_property": ["Our DFT code, r²SCAN single point with electric field gradients, 2 runs (36 atoms): 60 s (160 k-points) and 73 s (208 k-points) on 16 vCPUs.", "Our DFT code, r²SCAN single point (36 atoms, 192 k-points): 79 s on 16 vCPUs (AMD EPYC).", "Together these used 57 vCPU-minutes."]}}